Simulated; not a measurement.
{"formula": "LaAg4Al8", "space_group": "I4/mmm", "property": "optical response and colour of a metal", "method": {"name": "r²SCAN", "program": "dft", "known_error": "In our tests on 21 metals, its reflectance near 633 nm missed the measured one by 4 percentage points in the median, but by 19 to 28 in copper, TiN and AuAl₂, and in an earlier test by 38 in VN."}, "notes": ["The spectrum is that of independent particles, without local fields or spin–orbit coupling. The free electrons' damping isn't calculated, but taken as 0.1 eV. The transitions between bands are smeared by 0.1 eV, and their lifetimes, which would smooth peaks and dips, are left out.", "A reflectance is a flat surface's at normal incidence, and the colour is that of its mirror reflection in daylight. They and ε are means over polarisations. The film is free-standing and has that mean ε, and the sunlight is AM1.5G. The sphere is far smaller than the wavelength, and a value for a range is a mean over photon energy. The dip is the lowest clear local minimum from 390 to 750 nm, and its place is only rough.", "r²SCAN puts the filled d bands of Ag too high, so any transitions from them begin too low, in a true metal by some tenths of an eV. r²SCAN misplaces the f levels of La, so the transitions from or to them are unreliable.", "The lowest plasmon is taken as the first energy at which ε₁ rises through zero with an ε₂ under 2, or under 5 if that zero is sharp. The strongest peak of energy loss can lie far higher. Over 8 eV ε₁ often grazes zero, so the plasmon can be many eV wide, and another zero could have counted. Its energy hasn't been tested against measurement."], "structure": {"cell": {"a": 9.188, "c": 5.499}, "sites": [["La", "2a", 0, 0, 0], ["Ag", "8f", 0.25, 0.25, 0.25], ["Al", "8i", 0.3552, 0, 0], ["Al", "8j", 0.2797, 0.5, 0]], "relaxed_in": "r²SCAN", "starting_structure": "a guess, made by putting other elements into another crystal's structure, and relaxing or resizing it with learned potentials"}, "values": {"unscreened_plasma_energy_of_free_electrons_eV": 4.53, "least_unscreened_plasma_energy_over_polarisations_eV": 4.44, "polarisation_of_plasmon_and_onset": "none, as they are those of the mean ε", "lowest_plasmon_eV": 13.75, "interband_onset_eV": null, "reflectance_percent": {"450 nm": 67, "550 nm": 66, "633 nm": 66, "650 nm": 66}, "permittivity_at_633_nm": {"ε1": -8.5, "ε2": 32}, "dip_in_reflectance": {"wavelength_nm": 520, "reflectance_percent": 65}, "interband_ε2": {"0.5 eV": 90, "0.75 eV": 57, "1 eV": 53, "1.25 eV": 44, "1.5 eV": 39, "2 eV": 31, "3 eV": 18, "5 eV": 4.7}, "plasmonic_quality_−ε1/ε2_at_633_nm": 0.26, "colour_CIELAB": {"L*": 85, "a*": 1, "b*": -1, "C*": 1}, "sunlight_absorbed_by_an_opaque_piece_percent": 32, "daylight_through_a_10_nm_film_percent": 14, "width_of_hyperbolic_range_eV": 0.0, "absorption_of_a_small_sphere_in_water_um2_per_um3": {"400 to 700 nm": 10, "700 to 1350 nm": 3.4}, "mean_interband_ε2_from_800_to_2500_nm": 53}, "ground_state": {"method": "r²SCAN", "program": "dft", "energy_above_hull_meV_per_atom": 15, "magnetic_order": "none"}, "notes_on_the_results": {"notes": ["The free electrons' plasma energy is 4.53 eV (4.4 across c and 4.7 along c). With the transitions between bands, the lowest plasmon lies at 13.75 eV, where the mean ε₁ rises through zero and ε₂, with the free electrons' part, is 0.69.", "The mean ε₂ of the transitions between bands is already over 1 at 0.3 eV, the lowest energy that is looked at, so no onset is given. A clear window, in which it stays under 1 just above the plasmon, is looked for only where the plasmon lies under 5 eV.", "At 633 nm, depending on the polarisation, it reflects 65% across c and 68% along c, a contrast of 4 points by the unrounded values.", "The absorption of a small sphere of it in water has no strong, clear peak between 0.5 and 5 eV, but rises to 93 μm² per μm³ by 5 eV. The sphere's plasmon needs ε₁ near −3.5 and a small ε₂."]}, "run_times": {"this_property": ["r²SCAN single point with independent-particle optics (13 atoms, 256 k-points, 128-point k-mesh for the optics, 138 bands, k·p interpolation between the k-points): 85 s on 4 vCPUs (AMD EPYC)."]}}